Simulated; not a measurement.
{"property": "capture of carriers at a defect's level", "host": "4H-SiC", "formula": "SiC", "space_group": "P6_3mc", "defect": "Pt on a site of Si", "symbol": "Pt_Si", "level": "(0/-1)", "lies_on": "the hexagonal site of Si", "series": ["Capture at the levels of Pt_Si in 4H-SiC", "Capture at the (0/-1) level of Pt_Si in 4H-SiC, alone and with a neighbouring defect", "Capture at the (0/-1) level of defects on a site of Si in 4H-SiC", "Capture at the (0/-1) level of Pt on a group-IV site, in several hosts"], "method": "Every value is calculated by DFT, and not measured, in our plane-wave PAW DFT code. Each is under its method's name: the screened hybrid HSE06; DD-r²SCAN, which is r²SCAN with a share of 1/ε∞ = 0.151 of unscreened exact exchange; the middle-range hybrid HISS; or plain r²SCAN, whose gap is too narrow. The cell has 160 sites, on r²SCAN's lattice, with a shifted 2×2×2 k-mesh and smooth cutoffs centred on 390 eV (HSE06 and HISS) and 570 eV (DD-r²SCAN and r²SCAN). Each charge's start came from a search of many sites, shapes and spins in r²SCAN and HSE06. HSE06 relaxed those starts. To find two states that a downhill path joins, one charge's structure is then given the other charge and relaxed. Each method relaxed both states at those spins, and followed each along the line through the minima, with closed shells kept unpolarised. Lower electronic states were searched for at both minima's structures, and not at the other points. The points take a looser SCF tolerance than the default, which moved a test's energy by under 0.2 meV. Where the carrier leaves its orbital on the defect, the difference of the two curves is extended as a straight line. Levels have Kumagai and Oba's correction (Phys. Rev. B 89, 195205), and count from that method's own band edges. The ions beyond the cell are added, as a second vibration that a point charge displaces, to the relaxation energies, Huang–Rhys factors, light, barriers and cross-sections. Cross-sections follow Alkauskas, Yan and Van de Walle (Phys. Rev. B 90, 075202), on each method's anharmonic curves. All take HSE06's electron–phonon coupling with the bands within 26 meV of the edge, uncorrected for the cell's charge, and a point charge's Sommerfeld factor at HSE06's harmonic mean mass. That analysis is by our own code. There is no spin–orbit coupling, dispersion term, vibrational entropy or narrowing of the gap by vibrations.", "lab_check": {"result": "This kind missed most of the marks that were set before it was compared with measurements. Only its levels passed. The figures are HSE06's, mostly for Si, Ge and GaN, and no gate oxide or silicon nitride was checked.", "levels": "Passed in HSE06 and DD-r²SCAN, and missed in the other two. 55 of 57 were found, and missed by 0.13 eV on average (10% of the gap), and by up to 0.67. DD-r²SCAN's missed by 0.13, HISS's by 0.18 and r²SCAN's by 0.28. Differences within a host missed by 0.14 eV, which is 90% of their mean size, though those over 0.2 eV had the right sign in 93% of pairs. The only three in oxides (Ga₂O₃ and ZnO) were all about 0.4 eV too shallow (34 to 71% of their depth). HSE06's gaps of GaN and AlN are 8% too narrow, and the other hybrids' 5 to 16% too wide. Oxides' gaps may be further off.", "relaxation_energies": "Missed. 20 were too large by 0.17 eV on average (53% of the measured mean), as an offset and not a factor, and the other hybrids' were larger still. In GaN about 0.07 eV of that comes from how the measured ones are defined. Changes within a host were good to 28%, and those over 0.1 eV had the right sign in 96% of pairs. Ten phonon energies were 37% too low, largely as they leave out the ions beyond the cell.", "light": "Missed. All 16 energies were too low, by 0.45 eV on average (17%; DD-r²SCAN's missed by 12% and HISS's by 11%) and by up to 1.3 in ZnO, though changes over 0.2 eV within a host all had the right sign. Ten widths in GaN were within 11% on average, but their order was unreliable.", "cross_sections": "Missed badly. 30 of 44 got a value. The 16 that release under three times their relaxation energy were off by a median factor of 10, and by up to 10⁵. The other 14 were off by a median factor of about 6,000, and by up to 10¹⁰ or more, nearly all too low, as were all 7 at attractive centres.", "barriers": "Missed. The cross-sections' own had a value for only 11, which missed by 0.02 eV on average, or as much as their size. Of the 16 classical barriers on the curves, 8 were under 0.1 eV, and the rest were 0.12 to 2.3 eV. So a high barrier or a small cross-section here doesn't show that the real capture is slow."}, "known_error": "A random sample, of 69 levels of 25 defects, was repeated in HSE06 in a cell about twice as large, at one k-point. In gaps over 2 eV the levels moved by 0.3% of the gap on average, the relaxation energies by 1.5% of their mean and the barriers by 5% of theirs. In narrower gaps those were 1.3%, 7% and 27%, the last mostly in a few cases. Cross-sections typically moved under twofold, but at worst by over 10⁵ (in Ge). By the later, fuller set of those repeats, about one in nine distances between the minima, and one in seven Huang–Rhys factors, moved by 10% or more. Searching 26 crossings in all coordinates changed their barriers by about 20% of their mean, and lowered 5 by over 0.1 eV. In a small cell, VASP's HSE06 repeated 172 sums of the two relaxation energies to 0.3% of their mean in the wider gaps, and to 0.5% in the narrower. In one more it ended in another electronic state, and was 55% higher. A barrier that rests on an extended curve is rough. Searching 47 defects again, with three times the random moves, found a state that was over 0.1 eV lower at 5 of their 154 stable charges (3%), all in oxides.", "definitions": "Q is the mass-weighted distance along the straight line from the higher charge's minimum (x = 0) to the lower's (x = 1). A charge's relaxation energy is its energy at the other's structure above its own minimum. Its phonon energy is from the cell's curvature along Q about that minimum, and its Huang–Rhys factor counts the phonons in its relaxation. A barrier on the curves is the least classical energy at which the two states meet, with the carrier at its band's edge. Tunnelling or a crossing off the line can make a real activation energy far lower, and a repulsive centre's field adds to it. Marcus's is (released − λ)²/4λ, for the mean relaxation energy λ, where the two are within twofold. A capture is inverted if it releases more than the final charge's relaxation energy. Light's energies are vertical ones, between the level and that band's edge. They're given where they lie in the gap and both charges keep the carrier on the defect, and don't show that it glows. A width is at half height, for a Gaussian. It takes one vibration along the line for all those in the cell, and so is narrower than they would give wherever soft and stiff ones both take part. A cross-section is for direct capture by many phonons alone, into one final structure, and is the coefficient over √(3kT/m), with the density-of-states mass. It leaves out capture through excited or hydrogen-like states, other vibrations, Auger capture and light, so a real one can be far larger. The carrier is taken to be in its band, though many oxides trap holes by themselves. A host's atom between the sites, with an empty site beside it, has sometimes just swung aside by about 1 Å, with its bonds whole. A small v is a vacancy.", "notes_with_values_in_HSE06_unless_they_name_another_method": ["Some of these results are doubtful; see the notes after them."], "band_gap_eV": {"HSE06": 3.14, "DD-r²SCAN": 3.5, "HISS": 3.68, "r²SCAN": 2.61}, "level_above_valence_band_eV": {"HSE06": 1.7, "DD-r²SCAN": 1.81, "HISS": 1.91, "r²SCAN": 1.39}, "distance_between_the_minima_u½Å": {"HSE06": 0.73, "DD-r²SCAN": 0.68, "HISS": 0.71, "r²SCAN": 0.66}, "longest_move_of_an_atom_Å": {"HSE06": 0.07, "DD-r²SCAN": 0.07, "HISS": 0.08, "r²SCAN": 0.06}, "part_of_each_relaxation_energy_from_ions_beyond_the_cell_eV": 0.09, "states": [{"charge": 0, "net_spin_μB": 2, "structure_in_HSE06": "One Pt lies on a 4-fold site of Si, with 4 C at 2.03 to 2.08 Å.", "relaxation_energy_eV": {"HSE06": 0.29, "DD-r²SCAN": 0.29, "HISS": 0.31, "r²SCAN": 0.26}, "phonon_energy_meV": {"HSE06": 57, "DD-r²SCAN": 60, "HISS": 61, "r²SCAN": 58}, "Huang_Rhys_factor": {"HSE06": 4.2, "DD-r²SCAN": 4.0, "HISS": 4.4, "r²SCAN": 3.7}}, {"charge": -1, "net_spin_μB": 3, "structure_in_HSE06": "One Pt lies on a 4-fold site of Si, with 4 C at 2.07 to 2.09 Å.", "relaxation_energy_eV": {"HSE06": 0.31, "DD-r²SCAN": 0.31, "HISS": 0.34, "r²SCAN": 0.28}, "phonon_energy_meV": {"HSE06": 60, "DD-r²SCAN": 63, "HISS": 65, "r²SCAN": 61}, "Huang_Rhys_factor": {"HSE06": 4.4, "DD-r²SCAN": 4.2, "HISS": 4.6, "r²SCAN": 3.9}}], "electron_capture": {"reaction": "Pt_Si(0) + e⁻ → Pt_Si(-1)", "centre": "neutral", "energy_released_eV": {"HSE06": 1.44, "DD-r²SCAN": 1.7, "HISS": 1.77, "r²SCAN": 1.22}, "Marcus's_barrier_eV": {"HSE06": 1.09, "DD-r²SCAN": 1.65, "HISS": 1.62, "r²SCAN": 0.84}, "emitted_light_eV": {"HSE06": 1.13, "DD-r²SCAN": 1.39, "HISS": 1.44, "r²SCAN": 0.94}, "its_width_at_0_K_eV": {"HSE06": 0.37, "DD-r²SCAN": 0.37, "HISS": 0.39, "r²SCAN": 0.36}, "absorbed_light_that_frees_the_carrier_eV": {"HSE06": 1.73, "DD-r²SCAN": 1.98, "HISS": 2.09, "r²SCAN": 1.48}, "doubts_on_the_cross_section": "In HSE06 the capture releases over three times its relaxation energy, where one vibration gives far too little, and other routes usually take over.", "direct_multiphonon_cross_section_at_300_K_cm²": {"HSE06": 1.2e-20, "DD-r²SCAN": 1.3e-22, "HISS": 1.1e-22, "r²SCAN": 1.6e-19}, "its_range_among_the_hybrids_in_decades": 2.0, "in_HSE06": {"coupling_eV_per_u½Å": 0.032, "coupling_taken_at": "Pt_Si(-1)", "Sommerfeld_factor_at_300_K": 1.0, "coefficient_at_300_K_cm³_per_s": 2.3e-13, "cross_section_cm²": {"150 K": 8.2e-21, "450 K": 2.7e-20}, "its_activation_energy_near_300_K_eV": 0.04}}, "hole_capture": {"reaction": "Pt_Si(-1) + h⁺ → Pt_Si(0)", "centre": "attractive", "energy_released_eV": {"HSE06": 1.7, "DD-r²SCAN": 1.81, "HISS": 1.91, "r²SCAN": 1.39}, "barrier_rests_on_an_extended_curve_in": "HSE06, DD-r²SCAN, HISS and r²SCAN", "Marcus's_barrier_eV": {"HSE06": 1.63, "DD-r²SCAN": 1.93, "HISS": 1.93, "r²SCAN": 1.16}, "emitted_light_eV": {"HSE06": 1.41, "DD-r²SCAN": 1.52, "HISS": 1.6, "r²SCAN": 1.13}, "its_width_at_0_K_eV": {"HSE06": 0.33, "DD-r²SCAN": 0.34, "HISS": 0.36, "r²SCAN": 0.32}, "absorbed_light_that_frees_the_carrier_eV": {"HSE06": 2.01, "DD-r²SCAN": 2.11, "HISS": 2.24, "r²SCAN": 1.67}, "doubts_on_the_cross_section": "In HSE06 the capture releases over three times its relaxation energy, where one vibration gives far too little, and other routes usually take over. An attractive centre often captures much faster through its hydrogen-like states.", "direct_multiphonon_cross_section_at_300_K_cm²": {"HSE06": 1.9e-22, "DD-r²SCAN": 3.8e-23, "HISS": 1.6e-23, "r²SCAN": 2.5e-20}, "its_range_among_the_hybrids_in_decades": 1.1, "in_HSE06": {"coupling_eV_per_u½Å": 0.025, "coupling_taken_at": "Pt_Si(0)", "Sommerfeld_factor_at_300_K": 13.0, "coefficient_at_300_K_cm³_per_s": 1.7e-15, "cross_section_cm²": {"150 K": 2.1e-22, "450 K": 3.6e-22}, "its_activation_energy_near_300_K_eV": 0.02}}, "agreement_between_methods": {"the_level_lies": {"in the gap's upper half": "HSE06, DD-r²SCAN, HISS and r²SCAN"}, "the_lower_barrier_on_the_curves_is": {"the electron's": "HSE06, DD-r²SCAN, HISS and r²SCAN"}, "the_electron's_capture_is": {"inverted": "HSE06, DD-r²SCAN, HISS and r²SCAN"}, "the_hole's_capture_is": {"inverted": "HSE06, DD-r²SCAN, HISS and r²SCAN"}, "range_of_λ_among_the_hybrids_as_percent_of_its_mean": 9}, "atoms_in_HSE06": {"orbital_that_takes_the_carrier": "By Löwdin's projections at x = 0.5 and one k-point, which can make like atoms differ, it has 30% on Pt1 (mostly d), 19% on C1 (mostly p), 11% on C2 (mostly p) and 9% on C3 (mostly p), and 4% on the half of the atoms that is furthest from the defect.", "bonds_and_near_distances_that_change_most_Å_from_0_to_-1": ["Si3–C1 1.886 → 1.839", "Si1–C2 1.884 → 1.839", "Si4–C1 1.885 → 1.840", "C1–Pt1 2.029 → 2.073", "C3–Si2 1.883 → 1.840", "C4–Si5 1.875 → 1.841"], "columns": "atom | place at x = 0, in Å from the defect's middle | move to x = 1, in Å | moments at x = 0 and 1, in μB | Bader charges likewise", "nearest_atoms": ["Pt1 | 0.00 0.00 0.00 | 0.00 0.00 0.00 | 0.68 1.09 | 0.31 0.22", "C1 | 0.00 1.90 -0.71 | 0.00 0.06 0.03 | 0.11 0.21 | -2.20 -2.39", "C2 | 1.70 -0.92 -0.66 | 0.00 -0.05 -0.02 | 0.15 0.21 | -2.26 -2.39", "C3 | -1.70 -0.93 -0.66 | 0.00 -0.05 -0.02 | 0.16 0.21 | -2.27 -2.39", "C4 | 0.00 -0.04 2.08 | 0.00 0.04 0.02 | 0.18 0.20 | -2.31 -2.39", "Si1 | 1.56 -2.67 0.03 | -0.01 0.00 -0.01 | 0.02 0.05 | 2.84 2.86", "Si2 | -1.56 -2.67 0.03 | 0.01 0.00 -0.01 | 0.02 0.05 | 2.84 2.86", "Si3 | -1.56 2.67 0.01 | 0.02 0.01 0.00 | 0.02 0.05 | 2.84 2.86", "Si4 | 1.56 2.67 0.01 | -0.02 0.01 0.00 | 0.03 0.05 | 2.85 2.86", "Si5 | 0.00 1.77 2.55 | 0.00 0.01 0.01 | 0.02 0.04 | 2.86 2.87"]}, "curves_in_HSE06": {"columns": "x | Q in u½Å | the cell's energy in eV above its own minimum, of Pt_Si(0) | of Pt_Si(-1). Brackets mark a point that the curve leaves out, as one charge's electrons are changing their state there or before it, and a dash one that wasn't obtained.", "points": ["-3.64 | -2.64 | 2.594 | (4.370)", "-2.65 | -1.92 | 1.395 | 2.810", "-1.73 | -1.25 | 0.596 | 1.597", "-0.83 | -0.60 | 0.139 | 0.733", "0.00 | 0.00 | 0.000 | 0.223", "0.25 | 0.18 | 0.013 | 0.126", "0.50 | 0.36 | 0.051 | 0.056", "0.75 | 0.54 | 0.114 | 0.014", "1.00 | 0.73 | 0.200 | 0.000", "1.79 | 1.30 | (0.505) | 0.143", "2.61 | 1.89 | – | 0.606", "3.43 | 2.49 | – | 1.406", "4.29 | 3.11 | – | 2.607"]}, "host_crystal": {"primitive_cell_Å": ["3.0779 0.0000 0.0000", "-1.5390 2.6655 0.0000", "0.0000 0.0000 10.0772"], "supercell_matrix": [[0, 4, 0], [2, -1, -1], [-5, -2, 0]], "nearest_image_Å": 12.3, "means_over_directions_in_r²SCAN": {"optical_permittivity": 6.64, "static_permittivity": 10.0, "mean_longitudinal_optical_phonon_meV": 121}, "masses_of_one_band_and_valley_in_HSE06": {"electron": {"density_of_states": 0.35, "harmonic_mean": 0.34}, "hole": {"density_of_states": 1.6, "harmonic_mean": 0.68}}}, "notes_on_the_results": {"notes_with_values_in_HSE06_unless_they_name_another_method": ["In the search for starts Pt_Si(0) had another spin within 0.1 eV, so its spin is undecided."]}, "run_times": ["HSE06 relaxation and search for lower electronic states in our DFT code, 3 runs (160 atoms): 22 to 43 s each on one H200.", "HSE06 in our DFT code: both charges' relaxations, the points of both curves, and the searches for lower electronic states (160 atoms): 238 s on one H200.", "HSE06 relaxation of the perfect supercell, and band edges in the primitive cell, in our DFT code (160 atoms): 12 s on one H200.", "HSE06 electron–phonon couplings with the band edges in our DFT code (160 atoms): 121 s on one H200.", "DD-r²SCAN in our DFT code: both charges' relaxations, the points of both curves, and the searches for lower electronic states (160 atoms): 387 s on one H200.", "DD-r²SCAN relaxation of the perfect supercell, and band edges in the primitive cell, in our DFT code (160 atoms): 17 s on one H200.", "HISS in our DFT code: both charges' relaxations, the points of both curves, and the searches for lower electronic states (160 atoms): 246 s on one H200.", "HISS relaxation of the perfect supercell, and band edges in the primitive cell, in our DFT code (160 atoms): 33 s on one H200.", "r²SCAN in our DFT code: both charges' relaxations, the points of both curves, and the searches for lower electronic states (160 atoms): 1,253 s on 32 vCPUs (AMD EPYC).", "r²SCAN relaxation of the perfect supercell, and band edges in the primitive cell, in our DFT code (160 atoms): 28 s on 32 vCPUs (AMD EPYC)."]}